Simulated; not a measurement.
{"formula": "SrZrN2", "space_group": "R-3m", "property": "Raman spectrum", "method": {"name": "harmonic modes at Γ, from force constants, Born charges and Raman tensors by perturbation theory in r²SCAN, with Placzek's formula for a powder's areas at 532 nm and 300 K, off resonance", "program": "The DFT code, with our own scripts for the modes, their symmetries and their areas", "known_error": "In our tests on 40 insulators, half of 110 measured Raman lines were met within 1.4%, and nine in ten within 7%; the line of largest area was the one that is measured strongest in 8 of 10 crystals (whose spectra we took from memory), and no efficiency was set against a measured one."}, "notes": ["Strongest means of largest area. Widths aren't calculated, and a narrow line may stand taller.", "Only a few kinds of bond are examined in naming a mode's motion, so it may also stretch others.", "Wavevectors q are in the reciprocal axes of the conventional cell."], "caution": "Some of these results are doubtful; see the notes after them.", "structure": {"cell": {"a": 3.373, "c": 17.751}, "sites": [["Sr", "3a", 0, 0, 0], ["Zr", "3b", 0, 0, 0.5], ["N", "6c", 0, 0, 0.2335]], "relaxed_in": "r²SCAN", "starting_structure": "a calculated one from the Materials Project"}, "values": {"lines_allowed_by_symmetry": 2, "strongest_line_cm-1": 598, "strongest_line_percent_of_area": 62, "strongest_line_efficiency_1e-9_per_cm_per_sr": 830, "total_efficiency_1e-9_per_cm_per_sr": 1300, "lines": [{"frequency_cm-1": 415, "symmetry": "Eg", "area_percent_of_strongest": 61, "kinetic_energy_and_motion": "N 100%; stretches Zr–N"}, {"frequency_cm-1": 598, "symmetry": "A1g", "area_percent_of_strongest": 100, "kinetic_energy_and_motion": "N 100%"}], "optical_modes_by_where_symmetry_allows_them": {"Raman": "A1g + Eg", "infrared": "2A2u + 2Eu"}, "mean_electronic_permittivity": 9.07}, "ground_state": {"method": "r²SCAN", "program": "dft", "energy_above_hull_meV_per_atom": 0, "magnetic_order": "none"}, "notes_on_the_results": {"notes": ["In the vibration at 598 cm⁻¹, with the largest move of an atom taken as 0.1 Å, the first-order changes of length include +0.05 Å for Zr–N (2.28 Å long) and −0.07 Å for Sr–N (2.63 Å long).", "With a least direct gap of only 1.13 eV in r²SCAN, the Raman strengths are rough, and in our test a gap of 1.2 eV gave ZnO the wrong strongest line. They grow fast as a gap narrows, so any error in the gap shows in them, and a laser of 2.33 eV that is near the real gap, or above it, gives other strengths, by resonance.", "Its harmonic spectrum, by frozen waves, has a mode of 27i cm⁻¹ at q = (0, 1/2, 1), so the crystal may distort at 0 K, and all of this is for the undistorted structure.", "The remaining notes are on the crystal's structure and ground state.", "At its size, the gap in r²SCAN is typically 20 to 40% too narrow, by our tests, and can be under half the real one."]}, "run_times": {"this_property": ["r²SCAN DFPT Γ-point phonons, permittivity and Born charges with their ground state (4 atoms, 400 k-points, 1,350-point k-mesh for the density and further k-points of its own for the field's response): 42 s on 4 vCPUs (AMD EPYC).", "r²SCAN DFPT Γ-point phonons with their ground state (4 atoms, 1,728 k-points): 13 s on 16 vCPUs (AMD EPYC).", "r²SCAN DFPT Raman tensors and χ⁽²⁾ with their ground state (4 atoms, 7×7×7 k-mesh, 16×16×16 k-mesh for the density and further k-points of its own for the field's response): 71 s on 16 vCPUs (AMD EPYC).", "Together these used 25 vCPU-minutes."]}}